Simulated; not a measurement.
{"formula": "ScAsO4", "space_group": "I4_1/amd", "property": "quasiparticle band gap", "method": {"name": "G₀W₀ from r²SCAN, without phonons or spin–orbit coupling, but for the values that name the coupling", "program": "dft", "known_error": "In our tests on 25 oxides such as SnO₂, CaO and LaAlO₃, G₀W₀ from r²SCAN missed 12 measured band gaps by 0.4 eV on average, either way, and lay 0.3 above 13 edges of absorption."}, "notes": ["For the gap with spin–orbit coupling, each band edge is moved as the coupling moves it in r²SCAN.", "Excitons absorb light below this gap: by some tens of meV in a covalent semiconductor, by up to several tenths of an eV in an oxide, and by 1 to 4 eV where molecular ions or separate groups, such as NO₂⁻ or VO₄³⁻, hold them.", "The DFT code gives the quasiparticle levels, and our own scripts extrapolate them in plane waves and k-points and interpolate them onto a denser mesh of k-points.", "Coordinates of k are in the reciprocal axes of the conventional cell."], "caution": "Some of these results are doubtful; see the notes after them.", "structure": {"origin_choice": 2, "cell": {"a": 6.725, "c": 6.119}, "sites": [["Sc", "4a", 0, 0.75, 0.125], ["As", "4b", 0, 0.25, 0.375], ["O", "16h", 0, 0.0631, 0.1918]], "relaxed_in": "r²SCAN", "starting_structure": "a calculated one from the Materials Project"}, "values": {"band_gap_eV": 6.88, "gap_type": "direct, or nearly so", "valence_top_at": "Γ", "conduction_bottom_at": "Γ", "least_direct_gap_eV": 6.88, "numerical_error_eV": 0.07, "quasiparticle_weight_at_valence_top": 0.77, "quasiparticle_weight_at_conduction_bottom": 0.82, "gap_between_the_same_states_in_r²SCAN_eV": 4.7, "gap_between_the_same_states_with_bare_exchange_eV": 15.6, "band_gap_with_spin_orbit_eV": 6.88, "least_direct_gap_with_spin_orbit_eV": 6.88}, "ground_state": {"method": "r²SCAN", "program": "dft", "energy_above_hull_meV_per_atom": 0, "band_gap_eV": 4.7, "magnetic_order": "none"}, "notes_on_the_results": {"notes": ["Other k-points, in another valley or along a flat band, lie so near an edge in energy that whether the gap is direct is too close to tell. Taken at face value, the valence band is 0.05 eV lower at the zone-boundary point k = (0.5, 0, 0.5) than at Γ.", "On 64 k-points, with the screening and the empty bands cut off at 100 eV, G₀W₀'s gap is an unconverged 6.71 eV. Extrapolating the mesh, from 32 and 64 points, changes that by 0.00 eV. Extrapolating the basis, by runs with harder PAW files and cutoffs of up to 260 eV on a coarser mesh, and by a remainder that is fitted to higher cutoffs in small cells, changes it by +0.17 eV. The numerical error is about ±0.07 eV, mostly from the basis.", "Spin–orbit coupling changes r²SCAN's gap by under 0.02 eV."]}, "run_times": {"this_property": ["G₀W₀@r²SCAN quasiparticle energies with their ground state, 6 runs (12 atoms): from 13 s (4 k-points, 364 bands, 100 eV screening cutoff) to 61 s (4×4×4 k-mesh, 364 bands, 100 eV screening cutoff) on 4 vCPUs (AMD EPYC), summing to 3.7 min.", "r²SCAN single point with band energies, 2 runs (12 atoms, 4×4×4 k-mesh): 6 s (bands at 1 k-point) and 8 s (bands at 10 k-points) on 4 vCPUs.", "r²SCAN+SOC single point with band energies (12 atoms, 4×4×4 k-mesh, with a search for the band edges over many further k-points): 7 s on 16 vCPUs (AMD EPYC).", "Together these used 17 vCPU-minutes."]}}